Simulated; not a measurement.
{"formula": "Fe2Mo3O12", "space_group": "P-1", "property": "electric field gradients and quadrupole couplings", "method": {"name": "r²SCAN+U (U = 2.5 eV on Fe and 2.7 eV on Mo)", "program": "dft", "known_error": "In our tests on 74 crystals, none a known magnet or with a U, 83 quadrupole couplings lay typically 10% from the measured ones, but small ones can be far off, and in four salts with nearly degenerate d orbitals Fe's Mössbauer splittings were mostly 1.6 to 3 times too large."}, "notes": ["The gradients are for atoms at rest. Vzz is the tensor's principal value of largest size. A coupling is the size of eQVzz/h, for the isotope's tabulated quadrupole moment Q (Stone, IAEA, INDC(NDS)-0833, 2021). A site's number counts its element's sites in the structure's order.", "The gradients are those of the magnetic state, whose order, uneven filling of the orbitals or slight distortion can give a site a gradient or an asymmetry that the structure's symmetry forbids. Where it makes a site's atoms differ, the largest is given. An NQR line leaves out the hyperfine field of that order, which would split it.", "The remaining notes are on the crystal's structure and ground state.", "In our tests on oxides, the gap in r²SCAN with a U missed measured ones by 0.5 eV on average, and was about as often too wide as too narrow.", "r²SCAN+U can choose the wrong magnetic order, or give one to a crystal that really has none."], "caution": "Some of these results are doubtful; see the notes after them.", "values": {"sites": {"Fe1": {"Vzz_1e21_V_per_m2": -0.75, "asymmetry": 0.97}, "Fe2": {"Vzz_1e21_V_per_m2": 1.7, "asymmetry": 0.17}, "Mo1": {"Vzz_1e21_V_per_m2": -13.5, "asymmetry": 0.53, "isotope": "95Mo", "quadrupole_coupling_size_MHz": 7.16, "highest_NQR_line_MHz": 2.05}, "Mo2": {"Vzz_1e21_V_per_m2": 7.57, "asymmetry": 0.43, "isotope": "95Mo", "quadrupole_coupling_size_MHz": 4.03, "highest_NQR_line_MHz": 1.17}, "Mo3": {"Vzz_1e21_V_per_m2": 4.36, "asymmetry": 0.47, "isotope": "95Mo", "quadrupole_coupling_size_MHz": 2.32, "highest_NQR_line_MHz": 0.669}, "O1": {"Vzz_1e21_V_per_m2": 4.43, "asymmetry": 0.5, "Vzz_axis": "at 17° to its shortest bond (to Mo)", "isotope": "17O", "quadrupole_coupling_size_MHz": 2.74, "highest_NQR_line_MHz": 0.787}, "O2": {"Vzz_1e21_V_per_m2": 4.24, "asymmetry": 0.94, "Vzz_axis": "towards a neighbouring Mo", "isotope": "17O", "quadrupole_coupling_size_MHz": 2.63, "highest_NQR_line_MHz": 0.701}, "O3": {"Vzz_1e21_V_per_m2": 4.12, "asymmetry": 0.94, "Vzz_axis": "towards a neighbouring Mo", "isotope": "17O", "quadrupole_coupling_size_MHz": 2.55, "highest_NQR_line_MHz": 0.681}, "O4": {"Vzz_1e21_V_per_m2": 5.08, "asymmetry": 0.21, "Vzz_axis": "along its bonds to Fe and Mo", "isotope": "17O", "quadrupole_coupling_size_MHz": 3.15, "highest_NQR_line_MHz": 0.935}, "O5": {"Vzz_1e21_V_per_m2": 1.32, "asymmetry": 0.92, "Vzz_axis": "at 77° to its shortest bond (to Mo)", "isotope": "17O", "quadrupole_coupling_size_MHz": 0.816, "highest_NQR_line_MHz": 0.218}, "O6": {"Vzz_1e21_V_per_m2": 3.99, "asymmetry": 0.19, "Vzz_axis": "at 27° to its shortest bond (to Mo)", "isotope": "17O", "quadrupole_coupling_size_MHz": 2.47, "highest_NQR_line_MHz": 0.736}, "O7": {"Vzz_1e21_V_per_m2": 3.59, "asymmetry": 0.32, "Vzz_axis": "at 19° to its shortest bond (to Mo)", "isotope": "17O", "quadrupole_coupling_size_MHz": 2.23, "highest_NQR_line_MHz": 0.655}, "O8": {"Vzz_1e21_V_per_m2": 2.08, "asymmetry": 0.79, "Vzz_axis": "at 28° to its shortest bond (to Mo)", "isotope": "17O", "quadrupole_coupling_size_MHz": 1.29, "highest_NQR_line_MHz": 0.353}, "O9": {"Vzz_1e21_V_per_m2": 4.74, "asymmetry": 0.53, "Vzz_axis": "at 23° to its shortest bond (to Mo)", "isotope": "17O", "quadrupole_coupling_size_MHz": 2.93, "highest_NQR_line_MHz": 0.839}, "O10": {"Vzz_1e21_V_per_m2": -5.44, "asymmetry": 0.78, "Vzz_axis": "at 88° to its shortest bond (to Mo)", "isotope": "17O", "quadrupole_coupling_size_MHz": 3.37, "highest_NQR_line_MHz": 0.925}, "O11": {"Vzz_1e21_V_per_m2": -4.74, "asymmetry": 0.83, "Vzz_axis": "at 89° to its shortest bond (to Mo)", "isotope": "17O", "quadrupole_coupling_size_MHz": 2.94, "highest_NQR_line_MHz": 0.798}, "O12": {"Vzz_1e21_V_per_m2": 2.97, "asymmetry": 0.21, "Vzz_axis": "at 32° to its shortest bond (to Mo)", "isotope": "17O", "quadrupole_coupling_size_MHz": 1.84, "highest_NQR_line_MHz": 0.546}}}, "structure": {"cell": {"a": 6.719, "b": 8.55, "c": 10.334, "alpha": 106.74, "beta": 101.34, "gamma": 110.22}, "sites": [["Fe", "2i", 0.0444, 0.1982, 0.007], ["Fe", "2i", 0.3577, 0.9402, 0.5971], ["Mo", "2i", 0.1685, 0.1189, 0.3324], ["Mo", "2i", 0.1846, 0.6616, 0.2543], ["Mo", "2i", 0.3992, 0.7505, 0.8677], ["O", "2i", 0.0318, 0.7641, 0.1713], ["O", "2i", 0.0754, 0.0642, 0.1379], ["O", "2i", 0.0847, 0.9445, 0.6282], ["O", "2i", 0.1423, 0.4436, 0.143], ["O", "2i", 0.2894, 0.3451, 0.4049], ["O", "2i", 0.2016, 0.7, 0.4348], ["O", "2i", 0.2684, 0.8562, 0.9745], ["O", "2i", 0.2036, 0.5302, 0.7765], ["O", "2i", 0.3595, 0.2472, 0.0238], ["O", "2i", 0.3422, 0.0397, 0.4371], ["O", "2i", 0.4626, 0.8466, 0.7365], ["O", "2i", 0.461, 0.7977, 0.2705]], "relaxed_in": "r²SCAN+U (U = 2.5 eV on Fe and 2.7 eV on Mo)", "starting_structure": "a calculated one from the Materials Project"}, "ground_state": {"method": "r²SCAN+U", "program": "dft", "energy_above_hull_meV_per_atom": 25, "magnetic_order": "antiferromagnetic"}, "notes_on_the_results": {"notes": ["By Löwdin's projections, O10's p orbital along the axis of Vzz holds 1.76 electrons, and the two across it 1.64 each on average; O11's p orbital along the axis of Vzz holds 1.73 electrons, and the two across it 1.63 each on average; O4's p orbital along the axis of Vzz holds 1.54 electrons, and the two across it 1.68 each on average. These counts move charge from anions to cations, so they compare only between sites with like neighbours, and to about 0.03 electron. In our tests an imbalance of under 0.2 electron followed the gradient poorly.", "Where the asymmetry is near 1, Vzz's sign and axis say little.", "The remaining notes are on the crystal's structure and ground state.", "The crystal's relaxation moved far from the starting structure.", "The crystal lies 25 meV per atom above another structure of this formula, one from the Materials Project in space group Pbcn."]}, "run_times": {"this_property": ["r²SCAN+U single point with electric field gradients (68 atoms, 48 k-points, spin-polarised): 4.2 min on 16 vCPUs (Intel Xeon).", "r²SCAN+U single point (68 atoms, 48 k-points, spin-polarised): 6.0 min on 16 vCPUs (AMD EPYC).", "Together these used 2.7 vCPU-hours."]}}